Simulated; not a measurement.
{"formula": "AgScSe2", "space_group": "Cm", "property": "orbital make-up of the electronic states", "method": {"name": "r²SCAN, with Löwdin's projections of the states", "program": "our DFT code", "known_error": "In our tests on 61 crystals, our DFT code and VASP agreed within 0.05 eV on a centre and 1 point on a share nine times in ten, but another choice of orbitals often changes a share by 10 to 60% of itself, and typically moves a centre by 0.1 eV, or by 0.3 for an early metal's d and 0.7 for a metal's p."}, "notes": ["Our DFT code projects the states on free atoms' orbitals, made orthogonal by Löwdin's method, and our own script averages over energy, so counts and shares are approximate.", "A shell's centre is the mean energy of the middle 80% of its filled states, over all its element's atoms, and its marks are the means around their 10% and 90% points. Its count includes its share of the bonds, so a formally empty shell has one too.", "Energies are from the valence-band top, and states are counted down to −12 eV, or −17 for Sc 3d and Se 4p. A shell may have gaps between its marks, so its centre is a mean and needn't be a level. Weight in a distant band can pull a mark far out, and the centre too.", "The shares of the highest filled and the lowest empty state are means over any states that are degenerate with them. Those within 0.3 eV can differ, since a flatter band nearby can outweigh that state.", "The rest of the states lies in shells that aren't named, such as most elements' outer s, or in no orbital, as between the atoms. Most metals' empty p shells aren't projected on, so their neighbours' counts and shares take in part of that weight.", "The d shell of Sc is wide enough to take in part of the neighbours' states, so its weight in the filled states can be too high.", "These states are calculated without spin–orbit coupling, which would split Se 4p.", "The remaining notes are on the crystal's structure and ground state.", "r²SCAN puts Cu's and Ag's filled d levels too high, so such a compound's gap is typically 0.6 to 1.1 eV too narrow, and can close."], "caution": "The crystal's structure or ground state is in some doubt; see the notes after the results.", "structure": {"cell": {"a": 12.989, "b": 5.323, "c": 5.575, "beta": 114.27}, "sites": [["Ag", "2a", 0, 0, 0], ["Ag", "2a", 0.2258, 0, 0.9251], ["Sc", "2a", 0.4555, 0, 0.5814], ["Sc", "2a", 0.703, 0, 0.2912], ["Se", "2a", 0.227, 0, 0.4041], ["Se", "2a", 0.4737, 0, 0.0843], ["Se", "2a", 0.6827, 0, 0.7936], ["Se", "2a", 0.93, 0, 0.4801]], "relaxed_in": "r²SCAN", "starting_structure": "a calculated one from the Alexandria database"}, "values": {"filled_shells": {"Ag 4d": {"electrons_per_atom": 9.8, "centre_eV": -4.22, "lower_mark_eV": -5.2, "upper_mark_eV": -2.6}, "Sc 3d": {"electrons_per_atom": 1.6, "centre_eV": null, "lower_mark_eV": null, "upper_mark_eV": -1.7}, "Se 4p": {"electrons_per_atom": 4.8, "centre_eV": -3.42, "lower_mark_eV": -5.4, "upper_mark_eV": -1.4}}, "shares_within_0.3_eV_of_the_valence_band_top_percent": {"Se 4p": 67, "Ag 4d": 21, "Sc 3d": 9, "the rest": 3}, "shares_within_0.3_eV_of_the_conduction_band_bottom_percent": {"Sc 3d": 83, "Se 4p": 6, "Ag 4d": 1, "the rest": 9}, "shares_of_the_highest_filled_state_percent": {"Se 4p": 69, "Ag 4d": 21, "Sc 3d": 8, "the rest": 3}, "shares_of_the_lowest_empty_state_percent": {"Sc 3d": 92, "Se 4p": 2, "Ag 4d": 2, "the rest": 4}}, "ground_state": {"method": "r²SCAN", "program": "our DFT code", "energy_above_hull_meV_per_atom": 52, "magnetic_order": "none"}, "notes_on_the_results": {"notes": ["Part of Sc 3d lies far down, among the s bands, which pull its lower mark down to −9.1 eV, and can pull its centre too, which comes out at −3.45 eV, so neither is given as a value.", "The remaining notes are on the crystal's structure and ground state.", "Another structure of this formula, one from the Materials Project in space group P-3m1, lies 52 meV per atom below the crystal."]}, "run_times": {"this_property": ["Our DFT code, r²SCAN single point with density of states (8 atoms, 6×6×6 k-mesh, 1,584-point k-mesh for the density of states): 65 s on 16 vCPUs (Intel Xeon)."]}}